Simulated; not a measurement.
{"formula": "Au5Ga", "space_group": "P2_1/m", "property": "electric field gradients and quadrupole couplings", "method": {"name": "r²SCAN", "program": "dft", "known_error": "These runs use's own PAW data, which differ from the ground state's."}, "notes": ["The gradients are for atoms at rest. Vzz is the tensor's principal value of largest size. A coupling is the size of eQVzz/h, for the isotope's tabulated quadrupole moment Q (Stone, IAEA, INDC(NDS)-0833, 2021). A site's number counts its element's sites in the structure's order.", "Spin–orbit coupling is left out, which can move the gradients at and beside Au. In our tests it moved some heavy elements' by next to nothing, and Bi's in Bi₂Se₃ by over half."], "caution": "Some of these results are doubtful; see the notes after them.", "values": {"sites": {"Au1": {"Vzz_1e21_V_per_m2": -9.31, "asymmetry": 0.97, "isotope": "197Au", "quadrupole_coupling_size_MHz": 123, "highest_NQR_line_MHz": 70.6}, "Au2": {"Vzz_1e21_V_per_m2": -7.73, "asymmetry": 0.81, "Vzz_axis": "at 75° to its shortest bond (to Ga)", "isotope": "197Au", "quadrupole_coupling_size_MHz": 102, "highest_NQR_line_MHz": 56.4}, "Au3": {"Vzz_1e21_V_per_m2": -9.02, "asymmetry": 0.9, "Vzz_axis": "at 90° to its shortest bond (to Ga)", "isotope": "197Au", "quadrupole_coupling_size_MHz": 119, "highest_NQR_line_MHz": 67.2}, "Ga": {"Vzz_1e21_V_per_m2": -2.88, "asymmetry": 0.24, "isotope": "69Ga", "quadrupole_coupling_size_MHz": 11.9, "highest_NQR_line_MHz": 6.02}}}, "structure": {"cell": {"a": 4.791, "b": 8.943, "c": 5.21, "beta": 109.68}, "sites": [["Au", "2e", 0.0767, 0.25, 0.3358], ["Au", "4f", 0.0305, 0.5923, 0.2237], ["Au", "4f", 0.4633, 0.5828, 0.7519], ["Ga", "2e", 0.5012, 0.25, 0.8066]], "relaxed_in": "r²SCAN", "starting_structure": "a calculated one from the Alexandria database"}, "ground_state": {"method": "r²SCAN", "program": "dft", "energy_above_hull_meV_per_atom": 43, "magnetic_order": "none"}, "notes_on_the_results": {"notes": ["At Au2, a coarser mesh of k-points changes the gradient by 7%.", "By Löwdin's projections in the DFT code, Au1's d orbitals hold 9.73 electrons, and dxy + dx²−y² − (dxz + dyz)/2 − dz² is −0.01, with z along the axis of Vzz; Au2's d orbitals hold 9.72 electrons, and dxy + dx²−y² − (dxz + dyz)/2 − dz² is 0.00, with z along the axis of Vzz; Au3's d orbitals hold 9.73 electrons, and dxy + dx²−y² − (dxz + dyz)/2 − dz² is −0.02, with z along the axis of Vzz. These counts move charge from anions to cations, so they compare only between sites with like neighbours, and to about 0.03 electron. A positive imbalance makes Vzz more positive, but uneven p orbitals, which aren't counted, often outweigh it.", "The gradient at Au1, Au2 and Au3 is less sure than the known error says. Those of linear gold(I) were 11 to 38% too small, and those of square-planar gold(III) up to 1.9 mm/s off, most of all where the measured one is near zero.", "At Ga, a coarser mesh of k-points may change the gradient by up to a quarter, or by 0.04 × 10²¹ V/m² where it is small.", "Where the asymmetry is near 1, Vzz's sign and axis say little."]}, "run_times": {"this_property": ["r²SCAN single point with electric field gradients (12 atoms, 936 k-points): 49 s on 16 vCPUs (Intel Xeon).", "r²SCAN single point with electric field gradients on a coarser k-mesh as a check (12 atoms, 432 k-points): 1.9 min on 4 vCPUs (Intel Xeon).", "r²SCAN single point (12 atoms, 450 k-points): 18 s on 16 vCPUs (AMD EPYC).", "Together these used 25 vCPU-minutes."]}}